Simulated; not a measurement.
{"formula": "Na5MoO4N", "space_group": "Cmcm", "property": "Bader charges", "method": {"name": "r²SCAN, with Bader's analysis of the density", "program": "our DFT code", "known_error": "In our tests on over 100 crystals, our DFT code's and VASP's mean charges of an element differed by 0.01 e in the median, and by about 0.3 e at most, in perchlorates, where our DFT code's match a calculation with all the electrons."}, "notes": ["A Bader charge is not an oxidation state: in a salt it's usually smaller, and in an alloy it also counts how the atoms share the space.", "Our own script averages the atoms' charges, and gives any maximum of the density on a bond between two like atoms of a non-metal or metalloid to those atoms.", "The remaining notes are on the crystal's structure and ground state.", "The gap in r²SCAN is typically 20 to 30% too narrow, by our tests."], "structure": {"cell": {"a": 9.766, "b": 5.772, "c": 10.647}, "sites": [["Na", "4a", 0, 0, 0], ["Na", "8e", 0.3095, 0, 0], ["Na", "8g", 0.1883, 0.142, 0.25], ["Mo", "4c", 0, 0.7082, 0.25], ["O", "16h", 0.1376, 0.1958, 0.6274], ["N", "4c", 0, 0.4069, 0.25]], "relaxed_in": "r²SCAN", "starting_structure": "a calculated one from the Materials Project"}, "values": {"mean_charges_e": {"Na": 0.86, "Mo": 2.5, "O": -1.36, "N": -1.37}, "mean_basin_volumes_Å3": {"Na": 8.8, "Mo": 10.7, "O": 17.6, "N": 25.0}}, "ground_state": {"method": "r²SCAN", "program": "our DFT code", "energy_above_hull_meV_per_atom": 0, "magnetic_order": "none"}, "run_times": {"this_property": ["Our DFT code, r²SCAN single point with Bader charges (22 atoms, 144 k-points): 25 s on 4 vCPUs (AMD EPYC)."]}}